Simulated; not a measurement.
{"formula": "MnNbO3F", "space_group": "P2_1/m", "property": "altermagnetism and spin splitting", "method": {"name": "r²SCAN+U (U = 1.7 eV on Mn)", "program": "dft", "known_error": "Its classing of a given order agreed with a second analysis for all 137 antiferromagnets in our tests, so it is as sure as the calculated order and structure."}, "notes": ["The remaining notes are on the crystal's structure and ground state.", "In our tests on oxides of divalent Mn or Ni, the gap in r²SCAN with a U was mostly too narrow, by up to 1.8 eV.", "r²SCAN+U can choose the wrong magnetic order, or give one to a crystal that really has none."], "structure": {"cell": {"a": 6.529, "b": 3.695, "c": 6.894, "beta": 111.55}, "sites": [["Mn", "2e", 0.1476, 0.25, 0.2027], ["Nb", "2e", 0.3303, 0.25, 0.783], ["O", "2e", 0.0947, 0.25, 0.8808], ["O", "2e", 0.1954, 0.25, 0.5087], ["O", "2e", 0.5757, 0.25, 0.14], ["F", "2e", 0.6493, 0.25, 0.7556]], "relaxed_in": "r²SCAN+U (U = 1.7 eV on Mn)", "starting_structure": "a calculated one from the Open Quantum Materials Database"}, "values": {"is_altermagnet": false, "largest_spin_moment_within_a_sphere_μB": 4.11}, "ground_state": {"method": "r²SCAN+U", "program": "dft", "energy_above_hull_meV_per_atom": 35, "magnetic_order": "antiferromagnetic"}, "notes_on_the_results": {"notes": ["In the calculated order, spins are parallel out to 5.25 Å, and opposed in all of the Mn–Mn pairs at 5.45 Å and in none at 6.19 Å. The real crystal's pattern can be another.", "It isn't an altermagnet, since a translation takes one spin's atoms to the other's, which makes the two spins' bands the same at every k-point. None of the orders that were searched is one.", "The remaining notes are on the crystal's structure and ground state.", "The crystal's relaxation began in space group P-1 with 12 atoms in the primitive cell, and ended within 0.03 Å of the higher symmetry of space group P2_1/m."]}}